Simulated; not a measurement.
{"formula": "GaTi4Se4S4", "space_group": "F-43m", "property": "orbital make-up of the electronic states", "method": {"name": "r²SCAN, with Löwdin's projections of the states", "program": "our DFT code", "known_error": "In our tests on 61 crystals, our DFT code and VASP agreed within 0.05 eV on a centre and 1 point on a share nine times in ten, but another choice of orbitals often changes a share by 10 to 60% of itself, and typically moves a centre by 0.1 eV, or by 0.3 for an early metal's d and 0.7 for a metal's p."}, "notes": ["Our DFT code projects the states on free atoms' orbitals, made orthogonal by Löwdin's method, and our own script averages over energy, so counts and shares are approximate.", "A shell's centre is the mean energy of the middle 80% of its filled states, over all its element's atoms, and its marks are the means around their 10% and 90% points. Its count includes its share of the bonds, so a formally empty shell has one too.", "Energies are from the valence-band top, and states are counted down to −17 eV. A shell may have gaps between its marks, so its centre is a mean and needn't be a level. Weight in a distant band can pull a mark far out, and the centre too.", "The shares of the highest filled and the lowest empty state are means over any states that are degenerate with them. Those within 0.3 eV can differ, since a flatter band nearby can outweigh that state.", "The rest of the states lies in shells that aren't named, such as most elements' outer s, or in no orbital, as between the atoms. Most metals' empty p shells aren't projected on, so their neighbours' counts and shares take in part of that weight.", "These states are calculated without spin–orbit coupling, which would split Se 4p.", "The remaining notes are on the crystal's structure and ground state.", "r²SCAN can choose the wrong magnetic order, or give one to a crystal that really has none."], "caution": "The crystal's structure or ground state is in some doubt; see the notes after the results.", "values": {"filled_shells": {"Ga 4s": {"electrons_per_atom": 1.0, "centre_eV": -8.11, "lower_mark_eV": -14.1, "upper_mark_eV": -4.3}, "Ga 4p": {"electrons_per_atom": 1.7, "centre_eV": null, "lower_mark_eV": null, "upper_mark_eV": -2.3}, "Ti 3d": {"electrons_per_atom": 2.7, "centre_eV": -2.81, "lower_mark_eV": null, "upper_mark_eV": -0.2}, "Se 4p": {"electrons_per_atom": 4.6, "centre_eV": -3.23, "lower_mark_eV": -5.7, "upper_mark_eV": -1.7}, "S 3p": {"electrons_per_atom": 4.5, "centre_eV": -3.59, "lower_mark_eV": -4.9, "upper_mark_eV": -2.1}}, "shares_within_0.3_eV_of_the_valence_band_top_percent": {"Ti 3d": 83, "S 3p": 8, "Se 4p": 5, "the rest": 3}, "shares_within_0.3_eV_of_the_conduction_band_bottom_percent": {"Ti 3d": 86, "S 3p": 6, "Se 4p": 2, "Ga 4p": 1, "Ga 4s": 1, "the rest": 3}, "shares_of_the_highest_filled_state_percent": {"Ti 3d": 79, "S 3p": 16, "Se 4p": 4, "the rest": 2}, "shares_of_the_lowest_empty_state_percent": {"Ti 3d": 76, "S 3p": 8, "Se 4p": 4, "Ga 4s": 3, "Ga 4p": 2, "the rest": 7}}, "structure": {"cell": {"a": 10.363}, "sites": [["Ga", "4a", 0, 0, 0], ["Ti", "16e", 0.3925, 0.3925, 0.3925], ["Se", "16e", 0.134, 0.134, 0.134], ["S", "16e", 0.6208, 0.6208, 0.6208]], "relaxed_in": "r²SCAN", "starting_structure": "a calculated one, made by putting other elements into a structure from the Materials Project or the Crystallography Open Database and relaxing it with the learned potential PET-OMat"}, "ground_state": {"method": "r²SCAN", "program": "our DFT code", "energy_above_hull_meV_per_atom": 11, "magnetic_order": "antiferromagnetic"}, "notes_on_the_results": {"notes": ["Part of Ga 4p lies far down, among the s bands, which pull its lower mark down to −13.5 eV, and can pull its centre too, which comes out at −6.75 eV, so neither is given as a value.", "Part of Ti 3d lies far down, among the s bands, which pull its lower mark down to −7.2 eV, so that isn't given as a value.", "The remaining notes are on the crystal's structure and ground state.", "Calculated moments can open a gap as narrow as this crystal's in one that is really a metal, as r²SCAN's do in TaSe₂, though a real gap may also be wider."]}, "run_times": {"this_property": ["Our DFT code, r²SCAN single point with density of states (26 atoms, 100 k-points, 384-point k-mesh for the density of states, spin-polarised): 1.9 min on 16 vCPUs (AMD EPYC)."]}}